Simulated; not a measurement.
{"formula": "Co4AlGe", "space_group": "Pmc2_1", "property": "electric field gradients and quadrupole couplings", "method": {"name": "r²SCAN", "program": "dft", "known_error": "In our tests on 74 crystals, none a known magnet or with a U, 83 quadrupole couplings lay typically 10% from the measured ones, but small ones can be far off, and in four salts with nearly degenerate d orbitals Fe's Mössbauer splittings were mostly 1.6 to 3 times too large."}, "notes": ["The gradients are for atoms at rest. Vzz is the tensor's principal value of largest size. A coupling is the size of eQVzz/h, for the isotope's tabulated quadrupole moment Q (Stone, IAEA, INDC(NDS)-0833, 2021). A site's number counts its element's sites in the structure's order.", "The gradients are those of the magnetic state, whose order, uneven filling of the orbitals or slight distortion can give a site a gradient or an asymmetry that the structure's symmetry forbids. Where it makes a site's atoms differ, the largest is given. An NQR line leaves out the hyperfine field of that order, which would split it.", "The remaining notes are on the crystal's structure and ground state.", "r²SCAN puts the magnetic metals Cr, Fe and Co too low in energy beside many of their compounds, so one that has been made can seem unstable, most of all where that element is among its competing phases.", "r²SCAN can give a metal moments that are too large, or that the real one lacks, and can choose the wrong order."], "caution": "Some of these results are doubtful; see the notes after them.", "structure": {"cell": {"a": 3.866, "b": 7.274, "c": 4.903}, "sites": [["Co", "2a", 0, 0.0162, 0], ["Co", "2a", 0, 0.3134, 0.383], ["Co", "2b", 0.5, 0.162, 0.718], ["Co", "2b", 0.5, 0.5004, 0.5938], ["Al", "2a", 0, 0.356, 0.8653], ["Ge", "2b", 0.5, 0.1759, 0.2238]], "relaxed_in": "r²SCAN", "starting_structure": "a guess, made by putting other elements into another crystal's structure, and relaxing or resizing it with learned potentials"}, "values": {"sites": {"Co1": {"Vzz_1e21_V_per_m2": -5.51, "asymmetry": 0.6, "isotope": "59Co", "quadrupole_coupling_size_MHz": 56.0, "highest_NQR_line_MHz": 11.5}, "Co2": {"Vzz_1e21_V_per_m2": 1.76, "asymmetry": 0.59, "isotope": "59Co", "quadrupole_coupling_size_MHz": 17.8, "highest_NQR_line_MHz": 3.68}, "Co3": {"Vzz_1e21_V_per_m2": -3.32, "asymmetry": 0.45, "isotope": "59Co", "quadrupole_coupling_size_MHz": 33.7, "highest_NQR_line_MHz": 7.08}, "Co4": {"Vzz_1e21_V_per_m2": -3.43, "asymmetry": 0.51, "isotope": "59Co", "quadrupole_coupling_size_MHz": 34.9, "highest_NQR_line_MHz": 7.27}, "Al": {"Vzz_1e21_V_per_m2": 1.13, "asymmetry": 0.8, "Vzz_axis": "at 42° to its shortest bond (to Co)", "isotope": "27Al", "quadrupole_coupling_size_MHz": 4.02, "highest_NQR_line_MHz": 1.1}, "Ge": {"Vzz_1e21_V_per_m2": 4.94, "asymmetry": 0.32, "isotope": "73Ge", "quadrupole_coupling_size_MHz": 23.4, "highest_NQR_line_MHz": 3.87}}}, "ground_state": {"method": "r²SCAN", "program": "dft", "energy_above_hull_meV_per_atom": 121, "magnetic_order": "ferromagnetic"}, "notes_on_the_results": {"notes": ["By Löwdin's projections, Al's p orbital along the axis of Vzz holds 0.79 electrons, and the two across it 0.89 each on average. These counts move charge from anions to cations, so they compare only between sites with like neighbours, and to about 0.03 electron. In our tests an imbalance of under 0.2 electron followed the gradient poorly.", "At Co1, Co2, Co3, Co4 and Ge, a coarser mesh of k-points may change the gradient by up to a quarter, or by 0.04 × 10²¹ V/m² where it is small.", "Where the asymmetry is near 1, Vzz's sign and axis say little."]}, "run_times": {"this_property": ["r²SCAN single point with electric field gradients, 2 runs (12 atoms, spin-polarised): 98 s (630 k-points) and 2.6 min (1,296 k-points) on 16 vCPUs (AMD EPYC).", "r²SCAN single point (12 atoms, 640 k-points, spin-polarised): 2.0 min on 16 vCPUs (AMD EPYC).", "Together these used 1.7 vCPU-hours."]}}